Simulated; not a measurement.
{"series": "CO* → C* + O* on CoAl(110)", "what_changes": "the layer that covers the face", "about": "These values are gathered from the members' own records, and the series may have further members that aren't given here. A pair of members is compared in the methods that have both. The methods disagree on it if two put it in opposite orders, each by more than any stated margin, and it's otherwise too close to tell if one is within that margin. Signs are counted likewise. A percentage is null where the mean size is within the margin. Agreement between methods doesn't show that they're right.", "quantities": [{"quantity": "the top above the free molecule, in eV", "methods_and_checks": ["Plane-wave PAW DFT. rev-vdW-DF2 made the structures and vibrations, from starts that learned potentials proposed, and r²SCAN+rVV10, optB88-vdW and RPBE are single points on those structures. optB88-vdW is close kin to rev-vdW-DF2, so their agreement shows little. RPBE has no dispersion, so it binds large fragments too weakly, to the slab and to each other. A star marks what is adsorbed. Energies are electronic, with no zero-point energy unless they say so. PET-MAD ran with D3 dispersion. A covered cell keeps its whole layer, and no barrier to getting through that is counted. Against 15 barriers of small molecules on Ru, Rh, Ir and NiAl, derived from measurements (three are those of functionals that match molecular beams, one of them RPBE), the mean absolute error was 0.41 eV (46% of the mean size) in rev-vdW-DF2, 0.50 (55%) in r²SCAN+rVV10, 0.35 (39%) in optB88-vdW and 0.16 (18%) in RPBE. On average rev-vdW-DF2 put the 7 from the gas 0.56 eV (77%) too low, the 5 splittings on the surface 0.29 eV (31%) too low and the 3 recombinations 0.28 eV (22%) too high. In rev-vdW-DF2, 29 differences between them of over 0.2 eV (0.87 on average) were 58% off, and 86% had the right sign. So rev-vdW-DF2 missed our pass mark (0.2 eV and 25%, with differences under 50% off and 85% right in sign). RPBE met it. Trends between faces are barely tested. No measured case had a halogen, a precursor or a large ligand, or was on Mo or a silicide. That check is of clean faces. Among spectators only two values were checked, water's binding among O on Ru and CO's barrier to burning among O on Rh (with 0.44 of a layer, against the measured 0.5), and the mean absolute error was 0.18 eV (20% of the mean size) in rev-vdW-DF2, 0.33 (37%) in r²SCAN+rVV10, 0.18 (21%) in optB88-vdW and 0.27 (30%) in RPBE. These are too few for a pass."], "members": [{"member": "none", "rev-vdW-DF2": -0.35, "r²SCAN+rVV10": -0.5, "optB88-vdW": -0.29, "RPBE": 0.44}, {"member": "AlCl*, 6 in the cell, or 6.6 a nm²", "note": "Its own record lists doubts.", "rev-vdW-DF2": -0.07, "r²SCAN+rVV10": -0.32, "optB88-vdW": -0.01, "RPBE": 0.91}, {"member": "CO*, 6 in the cell, or 6.6 a nm²", "note": "Its own record lists doubts. ", "rev-vdW-DF2": 0.04, "r²SCAN+rVV10": -0.28, "optB88-vdW": 0.12, "RPBE": 1.14}, {"member": "O*, 6 in the cell, or 6.6 a nm²", "note": "Its own record lists doubts.", "rev-vdW-DF2": -0.71, "r²SCAN+rVV10": -0.94, "optB88-vdW": -0.67, "RPBE": 0.04}], "agreement": {"margin": 0.05, "all methods but RPBE": {"on_each_member's_sign": {"agree": 2, "disagree": 1, "too_close_to_tell": 1}, "on_each_pair's_order": {"agree": 5, "disagree": 0, "too_close_to_tell": 1}}, "all methods": {"on_each_member's_sign": {"agree": 0, "disagree": 3, "too_close_to_tell": 1}, "on_each_pair's_order": {"agree": 5, "disagree": 0, "too_close_to_tell": 1}}, "r²SCAN+rVV10 against rev-vdW-DF2": {"on_each_member's_sign": {"agree": 3, "disagree": 0, "too_close_to_tell": 1}, "on_each_pair's_order": {"agree": 5, "disagree": 0, "too_close_to_tell": 1}, "mean_difference": -0.237, "mean_absolute_difference_as_percent_of_the_mean_size": 81.2, "mean_absolute_difference_in_changes_between_members_as_percent_of_their_mean_size": 20.9}, "optB88-vdW against rev-vdW-DF2": {"on_each_member's_sign": {"agree": 2, "disagree": 0, "too_close_to_tell": 2}, "on_each_pair's_order": {"agree": 6, "disagree": 0}, "mean_difference": 0.06, "mean_absolute_difference_as_percent_of_the_mean_size": 20.5, "mean_absolute_difference_in_changes_between_members_as_percent_of_their_mean_size": 4.7}, "RPBE against rev-vdW-DF2": {"on_each_member's_sign": {"agree": 0, "disagree": 2, "too_close_to_tell": 2}, "on_each_pair's_order": {"agree": 6, "disagree": 0}, "mean_difference": 0.905, "mean_absolute_difference_as_percent_of_the_mean_size": 309.4, "mean_absolute_difference_in_changes_between_members_as_percent_of_their_mean_size": 49.0}}}]}